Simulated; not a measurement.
{"formula": "K4Nb6O17", "space_group": "Pnma", "property": "the band gap in LAK, TASK, mTASK or HLE17, semilocal stand-ins for a hybrid", "method": {"name": "a meta-GGA made for gaps, starting from the crystal as relaxed in r²SCAN", "program": "VASP 6.6.1", "settings": {"functional": "mTASK"}, "run_in": "mTASK", "in_general": "Each meta-GGA is self-consistent on the ground state's structure and magnetic order, without spin–orbit coupling. Against measured gaps, our mean signed errors for s–p semiconductors and for insulators over 4.5 eV were: TASK +0.1 and −0.5 eV, mTASK +0.4 and +0.5, LAK −0.2 and −2.4, HLE17 −0.3 and −1.7, and r²SCAN −0.6 and −2.5. All were low for oxides with empty d shells, and TASK averaged −0.7 in oxides and fluorides. VASP gives the levels, and our own scripts find the band edges. Any check in GPAW calls Libxc through a wrapper of our own for LAK and HLE17, and makes some of its PAW files afresh."}, "structure": {"cell": {"a": 33.088, "b": 7.829, "c": 6.496}, "sites": [["K", "4c", 0.0192, 0.25, 0.2214], ["K", "4c", 0.084, 0.25, 0.6629], ["K", "4c", 0.2174, 0.25, 0.3479], ["K", "4c", 0.281, 0.25, 0.8466], ["Nb", "4c", 0.4051, 0.25, 0.3574], ["Nb", "4c", 0.4514, 0.25, 0.8143], ["Nb", "8d", 0.1259, 0.0069, 0.2341], ["Nb", "8d", 0.1748, 0.0025, 0.7907], ["O", "4c", 0.0036, 0.25, 0.6286], ["O", "4c", 0.1199, 0.25, 0.211], ["O", "4c", 0.1694, 0.25, 0.7727], ["O", "4c", 0.3424, 0.25, 0.2813], ["O", "4c", 0.3805, 0.25, 0.6946], ["O", "4c", 0.4296, 0.25, 0.1056], ["O", "4c", 0.4545, 0.25, 0.5107], ["O", "8d", 0.068, 0.5118, 0.3057], ["O", "8d", 0.1087, 0.5125, 0.9091], ["O", "8d", 0.1488, 0.0033, 0.4937], ["O", "8d", 0.1793, 0.5018, 0.0889], ["O", "8d", 0.2255, 0.5238, 0.707]], "relaxed_in": "r²SCAN", "starting_structure": "a measured one from the Crystallography Open Database"}, "values": {"band_gap_in_mTASK_in_eV": 3.96, "excess_of_the_least_direct_gap_over_the_band_gap_in_mTASK_in_eV": 0.01}, "notes_on_the_results": {"notes": ["Band gap in mTASK, by VASP, on the structure that r²SCAN gave: 3.96 eV, indirect, from a point near k = (0, 0, 0.25) to Γ. At their nearest, the two edges' k-points lie 0.24 Å⁻¹ apart. The least direct gap is 3.97 eV, at Γ. Here k is in the reciprocal axes of the conventional cell.", "Band gap in r²SCAN itself, by our DFT code in the ground state: 3.31 eV, direct, at Γ."]}, "run_times": {"this_calculation": ["VASP, mTASK ground state and band-edge search (108 atoms, 12 k-points): 2.9 h on 60 vCPUs (AMD EPYC)."]}}